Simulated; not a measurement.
{"formula": "Ge2SeS", "space_group": "R3m", "property": "surface energy and band edges", "of": {"face": "(0 1 -1 11)", "terminations": ["Ge, with Ge at 0.38 Å and Se at 0.50 Å beneath it as cut", "S, with Se at 0.26 Å beneath it as cut"]}, "method": {"name": "r²SCAN+rVV10 on a slab", "program": "dft"}, "notes": ["The cut breaks 1.9 Ge–S (2.45 Å) and 1.9 Ge–Se (2.53 Å) bonds per nm², for the two new faces together.", "The slab's two sides differ, so its energy and stress are their means, and any pair of numbers is in the order of the terminations.", "The slab is bare and stoichiometric. A learned potential (PET-OMat) chose its cut."], "caution": "Some of these results are doubtful; see the notes after them.", "values": {"mean_surface_energy_J_per_m2": null, "ionisation_energy_eV": null, "electron_affinity_eV": null}, "structure": {"cell": {"a": 3.591, "c": 26.787}, "sites": [["Ge", "3a", 0, 0, 0], ["Ge", "3a", 0, 0, 0.164], ["Se", "3a", 0, 0, 0.5513], ["S", "3a", 0, 0, 0.3819]], "relaxed_in": "r²SCAN+rVV10", "starting_structure": "a calculated one from the Alexandria database", "slab": {"atoms": 40, "thickness_A": 19.2, "surface_cell": {"a": 3.59, "b": 14.59, "gamma": 82.9}}}, "ground_state": {"method": "r²SCAN+rVV10", "program": "dft", "energy_above_hull_meV_per_atom": 96, "magnetic_order": "none"}, "notes_on_the_results": {"notes": ["As cut, the slab seems to have an electric field inside, from a polar cut or from charge that passes between its sides, and it wasn't relaxed. Another termination of this face needn't have one. Such a field tilts a slab's levels, and makes its energy depend on its thickness. So its figures are unreliable, and none is given as a value.", "The remaining notes are on the crystal's structure and ground state.", "Another structure of this formula, one from the Materials Project in space group Pmc2_1, lies 65 meV per atom below the crystal.", "In r²SCAN+rVV10, a gap as narrow as this crystal's is often half the real one, or less."], "on_the_method": {"known_error": "None applies, since it gives no value."}}, "run_times": {"this_property": ["The learned potential PET-OMat, first guess at the structure, which DFT may not use (4 atoms): 7 s on 4 vCPUs (Intel Xeon).", "The learned potential PET-OMat, screening and relaxations of candidate slabs, 2 runs (at most 128 atoms): 80 s (1 face) and 2.7 min (13 faces) on 16 vCPUs (AMD EPYC).", "r²SCAN+rVV10 single point, 5 runs: from 12 s (4 atoms, 256 k-points) to 47 s (4 atoms, 2,048 k-points) on 4 vCPUs (AMD EPYC), summing to 2.0 min.", "r²SCAN+rVV10 single point, 7 runs: from 9 s (12 atoms, 256 k-points, cell with vacuum) to 1.9 min (40 atoms, 64 k-points, cell with vacuum) on 16 vCPUs (AMD EPYC), summing to 5.7 min.", "r²SCAN+rVV10 single point with band energies, 2 runs (4 atoms, bands at 1 k-point): 8 s (169 k-points) and 9 s (256 k-points) on 4 vCPUs (AMD EPYC).", "HSE06 single point with band energies (4 atoms, 169 k-points, bands at 3 k-points): 19 s on 16 vCPUs (AMD EPYC).", "Together these used 2.8 vCPU-hours.", "These runs were for 4 cuts of its faces together."]}}